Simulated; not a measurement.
{"formula": "KNaZrSe3", "space_group": "C2/c", "property": "spin–orbit splittings at the band edges", "method": {"name": "r²SCAN with spin–orbit coupling", "program": "dft", "known_error": "In our tests on 11 semiconductors with no atom heavier than tellurium, r²SCAN's split-off energies were typically 5% under the measured ones (in Carrier and Wei, arXiv:cond-mat/0403409), while its gaps are usually too narrow, and its spin splittings have had only one test against measurement (Sakano et al., arXiv:1205.3005)."}, "notes": ["The bands, and so the gap, were made self-consistent with spin–orbit coupling, with no atom moved.", "The crystal has an inversion, which with time reversal keeps every level twofold, so no band's spins are split.", "Coordinates of k are in the reciprocal axes of the conventional cell.", "The remaining notes are on the crystal's structure and ground state.", "The gap in r²SCAN+rVV10 is typically 20 to 30% too narrow, by our tests."], "structure": {"cell": {"a": 7.192, "b": 14.311, "c": 7.015, "beta": 104}, "sites": [["K", "4e", 0, 0.2512, 0.25], ["Na", "4e", 0, 0.5772, 0.25], ["Zr", "4e", 0, 0.9459, 0.25], ["Se", "4e", 0, 0.7717, 0.25], ["Se", "8f", 0.2373, 0.0487, 0.5033]], "relaxed_in": "r²SCAN+rVV10", "starting_structure": "a calculated one from the Alexandria database"}, "values": {"r²SCAN_gap_without_the_coupling_eV": 1.73, "r²SCAN_gap_with_the_coupling_eV": 1.73, "valence_top_at": "Γ", "conduction_bottom_at": "near k = (0.22, 0.99, 0.3)", "valence_spin_splitting_meV": 0, "valence_spin_splitting_coefficient_α_eV_Å": 0, "conduction_spin_splitting_meV": 0, "conduction_spin_splitting_coefficient_α_eV_Å": 0}, "ground_state": {"method": "r²SCAN+rVV10", "program": "dft", "energy_above_hull_meV_per_atom": 59, "magnetic_order": "none"}, "notes_on_the_results": {"notes": ["Without the coupling, the valence edge at Γ has three levels within 183 meV. With it, the second pair of levels there lies 68 meV lower than the first, and the third 183 meV lower. The closest fit to one threefold level has a split-off energy of under 1 meV. That doesn't count as a value, since unrelated levels can fit so small an energy by chance.", "Without the coupling, the conduction edge isn't a threefold level that lies clear of the other bands, so it gets no split-off energy."]}, "run_times": {"this_property": ["r²SCAN single point, 2 runs (12 atoms): 14 s (30 k-points) and 32 s (135 k-points) on 4 vCPUs (Intel Xeon).", "r²SCAN single point with band energies (12 atoms, 30 k-points, bands at 85 k-points): 13 s on 16 vCPUs (Intel Xeon).", "r²SCAN single point with band energies, 2 runs (12 atoms, 30 k-points): 14 s (bands at 16 k-points) and 20 s (bands at 15 k-points) on 4 vCPUs (Intel Xeon).", "r²SCAN+SOC single point with band energies (12 atoms, 30 k-points, with a search for the band edges over many further k-points): 20 s on 16 vCPUs (Intel Xeon).", "Together these used 14 vCPU-minutes."]}}